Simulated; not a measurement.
{"material": "amorphous P₀.₈Al₀.₂O₂.₃ on GaN", "family": "amorphous insulators on GaN and silicon carbide", "design": {"channel": "GaN", "host": "P", "guest": "Al", "share": 0.2, "nitrogen": 0}, "what": "one cell of amorphous P₀.₈Al₀.₂O₂.₃", "formula": "Al7O78P27", "method": "Quenched from the melt with the learned potential PET-MAD, which also gave the vibrations, and relaxed with its cell in r²SCAN (our DFT code). The gap with vibrations is from one snapshot, so its difference from the gap at rest is noisy. A gap is at Γ. It passes over one filled level for every 20 anions, and up to as many empty ones that are spread over fewer than ten atoms. The optical permittivity is from r²SCAN in VASP.", "check_against_measurements": {"summary": "Barriers for holes were compared with 18 photoemission values from three groups, mostly of simple oxides on GaN. A change of insulator within one group's values was 0.63 eV off, against 1.03 eV for predicting no change, but among the metal oxides alone it was hardly better than predicting no change. Barriers for electrons failed the same check (1.6 eV off, no better than no change), and oxynitrides, the interface's own dipole and the other properties are unchecked.", "properties": {"barrier for holes": {"bar": "missed, with an error in a change of 0.63 eV, where 0.5 was allowed and predicting no change gives 1.03", "least_change_taken_as_resolved": "0.65 eV"}}, "failed": {"barrier for electrons": "an error in a change of 1.63 eV, against a bar of 0.50 and 1.60 for predicting no change"}}, "known_limit": "Against 12 measured cases on GaN and SiC, ten of this method's conduction edges were within about 0.8 eV, as often high as low. MgO's was about 3 eV too low, and that of an oxide of Al and Ti 1.5 eV too high. So a change in the barrier for electrons between insulators was no better than predicting none.", "caveats": ["By our own rule, a cell is partly crystallised if its cations' strongest Bragg peak is over half a perfect crystal's. Glassy ones have 0.15 to 0.4 of it, and some lie between.", "The hybrid's gaps of these glasses can miss those of real films by about 2 eV either way. Silica's is 9.9 eV against a measured 8.9 (Afanas'ev and Stesmans, 2000), and MgO's barriers on GaN are 2.3 eV for holes and 0.1 for electrons, against a measured 1.2 and 2.8 (Supardan and colleagues, 2019)."], "quench_ps": 14.7, "partly_crystallised": false, "density_g_cm3": 2.12, "optical_permittivity_zz": 2.087, "gap_ev": {"r2scan": 5.512, "hse06": 6.656, "dielectric_dependent_pbe0": 9.866, "dielectric_dependent_pbe0_with_vibrations": 9.684}, "cations": {"Al": {"anions_around": 4.571, "median_bond_angstrom": 1.792}, "P": {"anions_around": 4.0, "median_bond_angstrom": 1.551}}, "largest_force_left_ev_angstrom": 0.027, "structure_from_learned_potential": {"lattice_angstrom": [[12.297, 0.0, 0.0], [0.0, 12.297, 0.0], [0.0, 0.0, 12.297]], "sites_fractional": [["O", 0.7422, 0.3616, 0.6106], ["P", 0.2694, 0.3939, 0.6141], ["P", 0.0723, 0.3204, 0.0582], ["Al", 0.8704, 0.0597, 0.2157], ["P", 0.0537, 0.9076, 0.5532], ["O", 0.0147, 0.1211, 0.2389], ["O", 0.7146, 0.2949, 0.4212], ["O", 0.9448, 0.9515, 0.1306], ["P", 0.2011, 0.5076, 0.0372], ["O", 0.3068, 0.7296, 0.0408], ["O", 0.1529, 0.9848, 0.5298], ["O", 0.9477, 0.9531, 0.5724], ["P", 0.7391, 0.6886, 0.1798], ["O", 0.7032, 0.1264, 0.5618], ["O", 0.5419, 0.9525, 0.5027], ["O", 0.0762, 0.8363, 0.2296], ["O", 0.4177, 0.0347, 0.3676], ["O", 0.3543, 0.7099, 0.2401], ["O", 0.0937, 0.8317, 0.0294], ["Al", 0.1821, 0.7353, 0.9306], ["P", 0.3507, 0.6533, 0.1219], ["P", 0.1977, 0.5596, 0.7575], ["Al", 0.6407, 0.6005, 0.3799], ["P", 0.4504, 0.003, 0.0747], ["O", 0.7609, 0.3334, 0.0316], ["O", 0.2187, 0.2152, 0.8189], ["O", 0.5711, 0.0311, 0.6933], ["O", 0.8288, 0.1526, 0.1142], ["O", 0.8385, 0.719, 0.1251], ["P", 0.4783, 0.6921, 0.5268], ["O", 0.5706, 0.9582, 0.1071], ["P", 0.6111, 0.1333, 0.6415], ["O", 0.0764, 0.7517, 0.8256], ["O", 0.1313, 0.6291, 0.6724], ["O", 0.1362, 0.6072, 0.006], ["O", 0.4709, 0.6243, 0.1023], ["O", 0.5484, 0.5561, 0.2797], ["O", 0.9357, 0.703, 0.6755], ["O", 0.8408, 0.1211, 0.7537], ["O", 0.5795, 0.7047, 0.4537], ["P", 0.1236, 0.1222, 0.1875], ["O", 0.2622, 0.8525, 0.8812], ["P", 0.138, 0.8385, 0.3375], ["P", 0.1997, 0.0947, 0.8324], ["O", 0.119, 0.4283, 0.1058], ["O", 0.1819, 0.044, 0.7128], ["O", 0.1156, 0.056, 0.9062], ["O", 0.4307, 0.9238, 0.975], ["P", 0.559, 0.5361, 0.1565], ["P", 0.6789, 0.3801, 0.5011], ["O", 0.4159, 0.2741, 0.4182], ["O", 0.8959, 0.2065, 0.9334], ["O", 0.3207, 0.0467, 0.858], ["O", 0.571, 0.9115, 0.3064], ["O", 0.4515, 0.58, 0.5548], ["P", 0.1895, 0.459, 0.3908], ["O", 0.229, 0.9183, 0.3357], ["O", 0.1239, 0.4722, 0.8016], ["O", 0.1976, 0.3773, 0.306], ["O", 0.1383, 0.219, 0.1044], ["O", 0.2628, 0.4195, 0.494], ["O", 0.2968, 0.5541, 0.3604], ["O", 0.6069, 0.0998, 0.3696], ["O", 0.6349, 0.2247, 0.7276], ["O", 0.4362, 0.8961, 0.7792], ["O", 0.5571, 0.3683, 0.5372], ["O", 0.3739, 0.9597, 0.1636], ["P", 0.8864, 0.2176, 0.8041], ["P", 0.6414, 0.9095, 0.1992], ["P", 0.695, 0.342, 0.7335], ["O", 0.744, 0.6579, 0.3005], ["O", 0.1403, 0.0074, 0.125], ["O", 0.2609, 0.1563, 0.5514], ["O", 0.3745, 0.7344, 0.4371], ["O", 0.7485, 0.9621, 0.2054], ["O", 0.9555, 0.3102, 0.1005], ["Al", 0.7331, 0.1487, 0.4204], ["P", 0.4571, 0.2857, 0.5273], ["P", 0.8448, 0.2519, 0.0437], ["O", 0.2546, 0.6354, 0.8335], ["O", 0.6456, 0.7856, 0.175], ["O", 0.8015, 0.3215, 0.7964], ["O", 0.3411, 0.9737, 0.6039], ["O", 0.6937, 0.4939, 0.4596], ["O", 0.9913, 0.2657, 0.7611], ["O", 0.1029, 0.8204, 0.6313], ["O", 0.5429, 0.4287, 0.1128], ["O", 0.4745, 0.7825, 0.6089], ["O", 0.4515, 0.1188, 0.053], ["O", 0.3831, 0.3344, 0.6225], ["P", 0.0564, 0.9064, 0.1151], ["Al", 0.1195, 0.3227, 0.7973], ["Al", 0.4732, 0.9261, 0.6386], ["P", 0.534, 0.0044, 0.3932], ["O", 0.5034, 0.1786, 0.5812], ["O", 0.278, 0.5516, 0.1402], ["O", 0.8344, 0.0989, 0.3454], ["O", 0.2245, 0.1273, 0.2574], ["O", 0.2709, 0.4449, 0.9651], ["O", 0.623, 0.4271, 0.7695], ["P", 0.3586, 0.9242, 0.8679], ["Al", 0.3137, 0.0191, 0.2775], ["O", 0.1878, 0.7219, 0.3542], ["O", 0.0549, 0.8491, 0.4295], ["P", 0.3069, 0.6744, 0.3532], ["O", 0.2872, 0.5009, 0.6824], ["P", 0.0463, 0.7247, 0.7096], ["P", 0.2438, 0.0494, 0.5992], ["O", 0.0809, 0.3207, 0.9396], ["O", 0.1748, 0.3339, 0.657], ["O", 0.0979, 0.5248, 0.4272], ["O", 0.669, 0.5963, 0.1202]]}, "structure_after_r2scan": {"lattice_angstrom": [[12.163, -0.231, 0.232], [-0.231, 11.735, -0.172], [0.232, -0.172, 12.485]], "sites_fractional": [["O", 0.7494, 0.3705, 0.6351], ["P", 0.2498, 0.3985, 0.5979], ["P", 0.0771, 0.3319, 0.0504], ["Al", 0.865, 0.0732, 0.2249], ["P", 0.0422, 0.8942, 0.5261], ["O", 0.0152, 0.1429, 0.2382], ["O", 0.7195, 0.3123, 0.4439], ["O", 0.9364, 0.9571, 0.1465], ["P", 0.2188, 0.5282, 0.0198], ["O", 0.4528, 0.6892, 0.0335], ["O", 0.13, 0.9953, 0.5258], ["O", 0.931, 0.9203, 0.5031], ["P", 0.7545, 0.6784, 0.1951], ["O", 0.6919, 0.1314, 0.5679], ["O", 0.5195, 0.9529, 0.4957], ["O", 0.0721, 0.8362, 0.2279], ["O", 0.4146, 0.0507, 0.3586], ["O", 0.4115, 0.6781, 0.2341], ["O", 0.0697, 0.8359, 0.0271], ["Al", 0.147, 0.7532, 0.9147], ["P", 0.4202, 0.6106, 0.1168], ["P", 0.1596, 0.571, 0.7382], ["Al", 0.6626, 0.6085, 0.4033], ["P", 0.4746, 0.0062, 0.0665], ["O", 0.771, 0.3495, 0.0275], ["O", 0.2176, 0.2184, 0.8114], ["O", 0.5463, 0.0301, 0.6897], ["O", 0.8217, 0.1669, 0.1273], ["O", 0.8514, 0.7129, 0.1317], ["P", 0.4679, 0.686, 0.514], ["O", 0.5696, 0.9226, 0.101], ["P", 0.5955, 0.1384, 0.646], ["O", 0.0424, 0.776, 0.8199], ["O", 0.0707, 0.6282, 0.6717], ["O", 0.158, 0.6367, 0.0061], ["O", 0.4921, 0.508, 0.1385], ["O", 0.5768, 0.5306, 0.3166], ["O", 0.8876, 0.7265, 0.6873], ["O", 0.8222, 0.0974, 0.7725], ["O", 0.5789, 0.7141, 0.4562], ["P", 0.1249, 0.1385, 0.1847], ["O", 0.2622, 0.8513, 0.9194], ["P", 0.1539, 0.8306, 0.3184], ["P", 0.1943, 0.0932, 0.829], ["O", 0.1311, 0.4472, 0.0893], ["O", 0.1775, 0.0343, 0.7125], ["O", 0.1063, 0.0534, 0.9026], ["O", 0.447, 0.9398, 0.9573], ["P", 0.6005, 0.479, 0.2042], ["P", 0.6899, 0.3982, 0.5302], ["O", 0.4411, 0.2982, 0.4239], ["O", 0.892, 0.1956, 0.943], ["O", 0.3139, 0.0506, 0.8609], ["O", 0.5551, 0.9095, 0.3007], ["O", 0.441, 0.565, 0.528], ["P", 0.1762, 0.468, 0.3864], ["O", 0.2322, 0.9304, 0.3199], ["O", 0.1026, 0.4721, 0.7933], ["O", 0.1452, 0.3853, 0.3029], ["O", 0.1443, 0.2314, 0.0957], ["O", 0.241, 0.4, 0.4769], ["O", 0.2982, 0.5359, 0.3393], ["O", 0.609, 0.1036, 0.3746], ["O", 0.6258, 0.2258, 0.7386], ["O", 0.4062, 0.8856, 0.7702], ["O", 0.5651, 0.388, 0.5686], ["O", 0.3765, 0.9794, 0.1445], ["P", 0.8775, 0.1992, 0.8162], ["P", 0.6375, 0.8992, 0.2005], ["P", 0.697, 0.344, 0.755], ["O", 0.7647, 0.6651, 0.3162], ["O", 0.1362, 0.0144, 0.1247], ["O", 0.2656, 0.1556, 0.5568], ["O", 0.3713, 0.729, 0.4237], ["O", 0.7382, 0.9706, 0.2105], ["O", 0.9604, 0.3227, 0.0996], ["Al", 0.7309, 0.1597, 0.4298], ["P", 0.462, 0.3077, 0.5365], ["P", 0.845, 0.2605, 0.0489], ["O", 0.217, 0.6597, 0.8056], ["O", 0.6536, 0.7689, 0.1891], ["O", 0.8017, 0.3113, 0.8102], ["O", 0.3179, 0.9523, 0.5885], ["O", 0.7149, 0.5193, 0.4989], ["O", 0.9858, 0.2414, 0.7645], ["O", 0.0702, 0.8283, 0.6273], ["O", 0.6225, 0.3594, 0.1946], ["O", 0.4507, 0.7704, 0.6045], ["O", 0.5122, 0.1239, 0.0559], ["O", 0.3698, 0.3584, 0.617], ["P", 0.0462, 0.9106, 0.1208], ["Al", 0.1108, 0.3176, 0.7914], ["Al", 0.4509, 0.9195, 0.6312], ["P", 0.5245, 0.0087, 0.3896], ["O", 0.4926, 0.1935, 0.592], ["O", 0.2997, 0.5565, 0.1176], ["O", 0.8365, 0.1118, 0.3556], ["O", 0.2286, 0.1477, 0.2476], ["O", 0.2751, 0.4661, 0.933], ["O", 0.6323, 0.4341, 0.8013], ["P", 0.3544, 0.9253, 0.8732], ["Al", 0.3192, 0.0381, 0.2625], ["O", 0.2186, 0.7192, 0.2925], ["O", 0.095, 0.8114, 0.4271], ["P", 0.3264, 0.6609, 0.3283], ["O", 0.2469, 0.5236, 0.6493], ["P", 0.0032, 0.7403, 0.7093], ["P", 0.2329, 0.0431, 0.595], ["O", 0.0797, 0.3227, 0.9336], ["O", 0.1611, 0.3287, 0.6508], ["O", 0.1132, 0.5588, 0.4389], ["O", 0.6913, 0.5666, 0.1502]]}, "run_times": ["r²SCAN and HSE06 on the channel's crystal in our DFT code (4 atoms): 11 s on 16 vCPUs (Intel Xeon).", "melt, quench and vibrations of the glass with PET-MAD, 6 runs (112 atoms): 1,599 to 1,708 s each on 4 vCPUs (AMD EPYC).", "r²SCAN relaxation of the glass in our DFT code, 6 runs (112 atoms): 231 to 1,158 s each on 16 vCPUs (AMD EPYC, Intel Xeon).", "levels of the glass in our DFT code, once with HSE06 and twice with dielectric-dependent PBE0, 6 runs (112 atoms): 265 to 820 s each on 16 vCPUs (AMD EPYC, Intel Xeon).", "melt and quench of the insulator on the channel with PET-MAD, 10 runs (296 atoms): 1,253 to 2,231 s each on 16 vCPUs (AMD EPYC).", "r²SCAN relaxation of the stack in our DFT code, 10 runs (386 atoms): 482 to 1,193 s each on 16 vCPUs (AMD EPYC, Intel Xeon)."]}